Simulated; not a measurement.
{"material": "Os(0001) on Zr-ended SrZrO₃(010) (orthorhombic perovskite structure)", "family": "metal films on oxides and halides", "design": {"metal": "Os(0001)", "substrate": "SrZrO3(010):Zr"}, "interface": "Os(0001) on Zr-ended SrZrO₃(010) (orthorhombic perovskite structure)", "metal_structure": "hcp", "model": "A clean film on a clean face, at 0 K. It is strained to a common cell with at least six of its atoms to a layer, and never to a smaller one or a multiple of that, even where the two lattices match, so it usually meets the face at many different sites. The work of adhesion is the work to part them, or twice the metal's surface energy if that is less. The contact angle follows from it by the Young–Dupré equation.", "method": "r²SCAN+rVV10 with PAW at 450 eV, in the DFT code. The learned potential PET-MAD searched for the face's reconstruction and the film's placing, and DFT relaxed the lowest that it found, with the ceramic's lower half held and the film's outer layers rigid. There is no dipole correction. Each material's crystal and surface energy, and an insulator's band edges, were calculated once beforehand, and aren't among this design's timed runs.", "check_against_measurements": {"summary": "The work of adhesion was compared with published wetting, mostly read at second hand (Harding 1970, Ogino 1973, Li 1992, Gladkikh 2015, and others). Nearly all is of liquid drops, whose works were divided by 0.78, the median ratio of the liquids' measured tensions to the calculated surface energies. On 46 pairs, changes were 0.73 J/m² off, against 0.84 for predicting none, but changes of substrate alone were no better than predicting none, and Fe, Co and Ni on silica came out about 1 J/m² too low. So the least change is supported only for a change of metal. A single contact angle, fitted to all pairs, does better, at 0.60. Pairs that reacted in the laboratory were left out, though some are allowed here, such as Ti on MgO. The angle was not scored, and the height and the barrier are unchecked. Three pairs that were found later, on Y₂O₃ and BaTiO₃, were missed by 0.4 to 0.6 J/m², and leave those figures nearly as they are. Only 16 of the listed crystals were compared, so the rest are unchecked, as are films of Sb, Bi and compounds.", "properties": {"work of adhesion": {"bar": "missed, with an error in a change of 0.73 J/m² where at most 0.45 was allowed, and 73% of signs right where 80% were needed", "least_change_taken_as_resolved": "0.8 J/m²"}}, "failed": {"a work of adhesion's change between two substrates": "an error in a change of 0.68 J/m², against a bar of 0.45 and 0.60 for predicting no change"}}, "warnings": ["This face's ending names its highest atoms, or an ionic crystal's highest cation, which needn't make up its whole outer plane."], "work_of_adhesion_J_per_m2": 1.58, "work_to_part_J_per_m2": 1.58, "work_to_part_before_sides_relax_J_per_m2": 2.4, "work_to_part_by_PET_MAD_J_per_m2": 1.17, "given_back_as_sides_relax_J_per_m2": {"film": 0.2, "ceramic": 0.61}, "contact_angle_degrees": 124, "metal_surface_energy_J_per_m2": 3.64, "ceramic_surface_energy_mean_of_both_faces_J_per_m2": 1.45, "first_layer_above_highest_ceramic_atom_angstrom": 2.15, "first_layer_to_nearest_ceramic_atom": {"Os–Sr": {"least_angstrom": 4.53, "mean_angstrom": 4.83, "film_atoms": 15, "film_atoms_near_the_least": 10, "near_means_within_angstrom": 0.35}, "Os–O": {"least_angstrom": 2.12, "mean_angstrom": 2.72, "film_atoms": 15, "film_atoms_near_the_least": 7, "near_means_within_angstrom": 0.35}, "Os–Zr": {"least_angstrom": 2.75, "mean_angstrom": 3.08, "film_atoms": 15, "film_atoms_near_the_least": 10, "near_means_within_angstrom": 0.35}}, "in_the_top_angstrom_of_a_cell_of_the_bare_face": "4 O and 2 Zr", "area_angstrom2": 100.9, "film_principal_strains": [0.0412, 0.001], "angle_as_laid_between_film_shortest_in_plane_bond_and_face_shortest_repeat_degrees": 15.8, "k_mesh": [3, 2, 1], "electron_barrier_with_HSE06_edges_eV": 2.13, "ceramic_HSE06_gap_on_its_mesh_eV": 5.34, "barrier_range_over_the_middle_atoms_eV": 0.63, "barrier_definition": "The bulk's HSE06 conduction edge, lined up on the electrostatic potential at the slab's middle atoms, less the slab's r²SCAN+rVV10 Fermi level. The range is the span of those atoms' line-ups. That span is between single sites of a thin, relaxed slab, and isn't the mean's error. In 173 test designs the innermost atoms alone moved the mean by at most about 0.25 eV.", "bulk_HSE06_and_r2SCAN_edges_seconds_on_16_CPUs": 61, "crystals": ["SrZrO₃ is indexed in Pnma, with a = 5.824 Å, b = 8.187 Å, c = 5.776 Å, as DFT relaxed it. It started from the Crystallography Open Database's entry 1528398, which PET-MAD relaxed first."], "structure_relaxed_by_PET_MAD": {"cell_angstrom": [[5.776, 5.824, 0.0], [-11.552, 5.824, 0.0], [0.0, 0.0, 26.061]], "elements": ["Sr", "Sr", "Sr", "Sr", "Sr", "Sr", "O", "O", "O", "O", "O", "O", "O", "O", "O", "O", "O", "O", "Zr", "Zr", "Zr", "Zr", "Zr", "Zr", "O", "O", "O", "O", "O", "O", "Sr", "Sr", "Sr", "Sr", "Sr", "Sr", "O", "O", "O", "O", "O", "O", "O", "O", "O", "O", "O", "O", "Zr", "Zr", "Zr", "Zr", "Zr", "Zr", "O", "O", "O", "O", "O", "O", "Os", "Os", "Os", "Os", "Os", "Os", "Os", "Os", "Os", "Os", "Os", "Os", "Os", "Os", "Os", "Os", "Os", "Os", "Os", "Os", "Os", "Os", "Os", "Os", "Os", "Os", "Os", "Os", "Os", "Os", "Os", "Os", "Os", "Os", "Os", "Os", "Os", "Os", "Os", "Os", "Os", "Os", "Os", "Os", "Os", "Os", "Os", "Os", "Os", "Os", "Os", "Os", "Os", "Os", "Os", "Os", "Os", "Os", "Os", "Os"], "positions_angstrom": [[-2.788, 6.077, 5.641], [-8.565, 6.077, 5.641], [2.988, 6.077, 5.641], [-5.876, 8.989, 5.641], [-0.1, 3.165, 5.641], [-5.876, 3.165, 5.641], [-2.477, 8.567, 5.5], [-8.253, 8.567, 5.5], [-2.477, 2.742, 5.5], [-6.187, 5.655, 5.5], [5.365, 5.655, 5.5], [-0.411, 5.655, 5.5], [-4.083, 10.456, 7.201], [1.693, 4.632, 7.201], [-4.083, 4.632, 7.201], [-4.581, 7.544, 7.201], [1.195, 1.72, 7.201], [1.195, 7.544, 7.201], [-2.894, 8.767, 7.485], [2.882, 2.943, 7.485], [-2.894, 2.943, 7.485], [-5.77, 5.855, 7.485], [0.006, 0.031, 7.485], [0.006, 5.855, 7.485], [-1.654, 7.069, 7.846], [-7.43, 7.069, 7.846], [-1.654, 1.245, 7.846], [-7.01, 4.157, 7.846], [-7.01, 9.982, 7.846], [-1.234, 4.157, 7.846], [-8.668, 5.688, 9.538], [2.866, 5.642, 9.616], [-2.804, 5.679, 9.56], [-0.026, 8.609, 9.687], [-5.786, 8.577, 9.598], [-0.078, 2.737, 9.596], [-3.272, 8.737, 9.635], [2.386, 2.952, 9.578], [-3.382, 3.059, 9.584], [-5.232, 5.957, 9.623], [-11.109, 5.915, 9.581], [0.356, 5.96, 9.64], [-7.195, 4.381, 11.06], [-7.124, 10.029, 11.114], [-1.418, 4.32, 11.103], [-1.348, 7.362, 11.763], [-7.335, 7.142, 11.038], [-1.611, 1.356, 10.991], [-5.852, 5.788, 11.592], [-11.688, 5.823, 11.574], [0.021, 5.712, 11.686], [-2.861, 8.856, 11.661], [2.904, 2.81, 11.553], [-2.858, 2.841, 11.61], [-4.433, 7.561, 12.03], [0.983, 1.809, 11.952], [1.534, 7.117, 11.962], [-4.183, 10.561, 11.946], [1.725, 4.45, 11.968], [-4.553, 4.138, 11.954], [-9.314, 9.989, 14.055], [-7.342, 11.824, 14.18], [-9.981, 12.668, 14.07], [-12.749, 13.324, 14.029], [-15.521, 13.98, 14.129], [-18.165, 14.91, 14.184], [-5.3, 13.649, 14.007], [-7.996, 14.515, 14.277], [-10.717, 15.372, 14.083], [-13.441, 16.085, 14.177], [-16.054, 16.691, 14.062], [-11.995, 10.582, 14.255], [-8.812, 17.182, 14.216], [-11.602, 17.998, 14.29], [-14.155, 18.761, 14.186], [-7.708, 10.227, 16.222], [-5.716, 12.143, 16.178], [-8.47, 12.927, 16.274], [-11.159, 13.736, 16.163], [-13.852, 14.468, 16.197], [-16.529, 15.258, 16.223], [-3.839, 14.122, 16.176], [-6.453, 14.811, 16.299], [-9.245, 15.667, 16.264], [-11.903, 16.382, 16.265], [-14.624, 17.195, 16.253], [-10.369, 11.026, 16.23], [-13.079, 11.822, 16.246], [-15.737, 12.528, 16.296], [-12.713, 19.193, 16.297], [-9.226, 9.83, 18.405], [-7.301, 11.772, 18.405], [-9.996, 12.548, 18.405], [-12.692, 13.325, 18.405], [-15.387, 14.102, 18.405], [-18.083, 14.878, 18.405], [-5.375, 13.713, 18.405], [-8.071, 14.49, 18.405], [-10.766, 15.266, 18.405], [-13.462, 16.043, 18.405], [-16.157, 16.82, 18.405], [-11.922, 10.607, 18.405], [-8.841, 17.208, 18.405], [-11.536, 17.984, 18.405], [-14.232, 18.761, 18.405], [-7.686, 10.219, 20.561], [-5.76, 12.16, 20.561], [-8.456, 12.937, 20.561], [-11.151, 13.713, 20.561], [-13.847, 14.49, 20.561], [-16.542, 15.266, 20.561], [-3.835, 14.102, 20.561], [-6.53, 14.878, 20.561], [-9.226, 15.655, 20.561], [-11.921, 16.431, 20.561], [-14.617, 17.208, 20.561], [-10.381, 10.995, 20.561], [-13.077, 11.772, 20.561], [-15.772, 12.548, 20.561], [-12.692, 19.149, 20.561]]}, "structure_relaxed_by_DFT": {"cell_angstrom": [[5.776, 5.824, 0.0], [-11.552, 5.824, 0.0], [0.0, 0.0, 26.061]], "elements": ["Sr", "Sr", "Sr", "Sr", "Sr", "Sr", "O", "O", "O", "O", "O", "O", "O", "O", "O", "O", "O", "O", "Zr", "Zr", "Zr", "Zr", "Zr", "Zr", "O", "O", "O", "O", "O", "O", "Sr", "Sr", "Sr", "Sr", "Sr", "Sr", "O", "O", "O", "O", "O", "O", "O", "O", "O", "O", "O", "O", "Zr", "Zr", "Zr", "Zr", "Zr", "Zr", "O", "O", "O", "O", "O", "O", "Os", "Os", "Os", "Os", "Os", "Os", "Os", "Os", "Os", "Os", "Os", "Os", "Os", "Os", "Os", "Os", "Os", "Os", "Os", "Os", "Os", "Os", "Os", "Os", "Os", "Os", "Os", "Os", "Os", "Os", "Os", "Os", "Os", "Os", "Os", "Os", "Os", "Os", "Os", "Os", "Os", "Os", "Os", "Os", "Os", "Os", "Os", "Os", "Os", "Os", "Os", "Os", "Os", "Os", "Os", "Os", "Os", "Os", "Os", "Os"], "positions_angstrom": [[-2.788, 6.077, 5.641], [-8.565, 6.077, 5.641], [2.988, 6.077, 5.641], [-5.876, 8.989, 5.641], [-0.1, 3.165, 5.641], [-5.876, 3.165, 5.641], [-2.477, 8.567, 5.5], [-8.253, 8.567, 5.5], [-2.477, 2.742, 5.5], [-6.187, 5.655, 5.5], [5.365, 5.655, 5.5], [-0.411, 5.655, 5.5], [-4.083, 10.456, 7.201], [1.693, 4.632, 7.201], [-4.083, 4.632, 7.201], [-4.581, 7.544, 7.201], [1.195, 1.72, 7.201], [1.195, 7.544, 7.201], [-2.894, 8.767, 7.485], [2.882, 2.943, 7.485], [-2.894, 2.943, 7.485], [-5.77, 5.855, 7.485], [0.006, 0.031, 7.485], [0.006, 5.855, 7.485], [-1.654, 7.069, 7.846], [-7.43, 7.069, 7.846], [-1.654, 1.245, 7.846], [-7.01, 4.157, 7.846], [-7.01, 9.982, 7.846], [-1.234, 4.157, 7.846], [-8.664, 5.677, 9.533], [2.868, 5.621, 9.593], [-2.792, 5.671, 9.546], [-0.043, 8.601, 9.686], [-5.771, 8.59, 9.586], [-0.069, 2.729, 9.568], [-3.255, 8.754, 9.631], [2.373, 2.949, 9.567], [-3.417, 3.059, 9.572], [-5.203, 5.95, 9.603], [-11.093, 5.9, 9.576], [0.372, 5.962, 9.627], [-7.182, 4.39, 11.103], [-7.118, 10.014, 11.109], [-1.405, 4.304, 11.055], [-1.334, 7.356, 11.772], [-7.322, 7.145, 10.999], [-1.611, 1.343, 10.936], [-5.826, 5.812, 11.549], [-11.701, 5.83, 11.563], [0.031, 5.689, 11.66], [-2.854, 8.854, 11.654], [2.916, 2.804, 11.533], [-2.839, 2.833, 11.561], [-4.412, 7.554, 11.982], [0.976, 1.817, 11.965], [1.525, 7.121, 11.976], [-4.195, 10.564, 11.953], [1.742, 4.448, 11.944], [-4.539, 4.139, 11.988], [-9.301, 9.97, 14.053], [-7.35, 11.817, 14.152], [-9.974, 12.642, 14.074], [-12.737, 13.302, 14.035], [-15.514, 13.974, 14.125], [-18.144, 14.879, 14.168], [-5.329, 13.676, 14.013], [-7.993, 14.49, 14.242], [-10.724, 15.352, 14.085], [-13.454, 16.085, 14.169], [-16.078, 16.709, 14.076], [-12.008, 10.58, 14.226], [-8.822, 17.17, 14.202], [-11.624, 17.985, 14.276], [-14.151, 18.728, 14.176], [-7.697, 10.221, 16.194], [-5.743, 12.151, 16.169], [-8.462, 12.912, 16.251], [-11.162, 13.725, 16.154], [-13.86, 14.461, 16.187], [-16.538, 15.253, 16.202], [-3.856, 14.111, 16.178], [-6.484, 14.833, 16.268], [-9.243, 15.642, 16.232], [-11.919, 16.384, 16.232], [-14.634, 17.194, 16.233], [-10.379, 11.013, 16.216], [-13.076, 11.8, 16.214], [-15.76, 12.531, 16.268], [-12.72, 19.178, 16.256], [-9.237, 9.83, 18.331], [-7.312, 11.772, 18.331], [-10.007, 12.548, 18.331], [-12.703, 13.325, 18.331], [-15.398, 14.101, 18.331], [-18.094, 14.878, 18.331], [-5.386, 13.713, 18.331], [-8.082, 14.49, 18.331], [-10.778, 15.266, 18.331], [-13.473, 16.043, 18.331], [-16.169, 16.819, 18.331], [-11.933, 10.607, 18.331], [-8.852, 17.208, 18.331], [-11.548, 17.984, 18.331], [-14.243, 18.761, 18.331], [-7.697, 10.218, 20.486], [-5.772, 12.16, 20.486], [-8.467, 12.936, 20.486], [-11.163, 13.713, 20.486], [-13.858, 14.49, 20.486], [-16.554, 15.266, 20.486], [-3.846, 14.101, 20.486], [-6.542, 14.878, 20.486], [-9.237, 15.654, 20.486], [-11.933, 16.431, 20.486], [-14.628, 17.208, 20.486], [-10.392, 10.995, 20.486], [-13.088, 11.772, 20.486], [-15.783, 12.548, 20.486], [-12.703, 19.149, 20.486]]}, "run_times": ["search of a film's placings with PET-MAD (120 atoms): 120 s on 16 vCPUs (AMD EPYC).", "r²SCAN+rVV10 relaxation of a slab, 5 runs (60 to 120 atoms): 72 to 421 s each on 16 vCPUs (AMD EPYC, Intel Xeon).", "r²SCAN+rVV10 levels of a slab (120 atoms): 86 s on 16 vCPUs (AMD EPYC)."]}